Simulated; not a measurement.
{"formula": "RbTaTeO6", "space_group": "Imma", "property": "relaxed structure and formation energy", "method": {"name": "r²SCAN", "program": "dft", "known_error": "On oxides and halides in our tests, it missed measured formation enthalpies by 0.07 eV per atom and volumes by 1% on average. Its competing phases and elements may have used any of our builds. Put on one zero, their energies agreed within 0.13 meV per atom in nine of ten, but about one magnetic run in fifty ended in another state."}, "notes": ["A learned potential took the relaxation's first steps, and DFT finished it. No distortion of lower symmetry was looked for, except any that an order of spins or orbitals brings, so the crystal may be unstable against one.", "The values with spin–orbit coupling rest on a further run, with no atom moved. All the others leave it out.", "The hull is built from a list of measured and predicted phases of these elements, in the same method. Most of those were relaxed by a learned potential and then loosely by DFT, which in a few left the potential's cell as it was.", "In our tests the cohesive energies of 22 transition metals missed by 0.4 eV per atom on average, and a compound carries its elements' errors in proportion.", "A label such as O1 counts that element's sites, in the structure's order.", "The formation energy is relative to bcc Rb, bcc Ta, trigonal Te and O₂ molecules.", "In a wide-gap oxide of Ti, V, Nb, Ta, Mo or W, the gap in r²SCAN is typically 0 to 15% below the measured edge of absorption, by our tests."], "structure": {"cell": {"a": 7.215, "b": 7.328, "c": 10.286}, "sites": [["Rb", "4e", 0, 0.25, 0.6283], ["Ta", "4a", 0, 0, 0], ["Te", "4c", 0.25, 0.25, 0.25], ["O", "4e", 0, 0.25, 0.3208], ["O", "4e", 0, 0.25, 0.9353], ["O", "16j", 0.1954, 0.0633, 0.1277]], "relaxed_in": "r²SCAN", "before_relaxation": {"source": "a guess, made by putting other elements into another crystal's structure, and relaxing or resizing it with learned potentials", "space_group": "Imma", "cell": {"a": 7.249, "b": 7.33, "c": 10.308}, "sites": [["Rb", "4e", 0, 0.25, 0.6312], ["Ta", "4a", 0, 0, 0], ["Te", "4c", 0.25, 0.25, 0.25], ["O", "4e", 0, 0.25, 0.3223], ["O", "4e", 0, 0.25, 0.936], ["O", "16j", 0.1946, 0.0617, 0.128]]}}, "values": {"formation_energy_eV_per_atom": -2.148, "energy_above_hull_meV_per_atom": 0, "cohesive_energy_eV_per_atom": 5.26, "band_gap_eV": 3.09, "gap_is_direct": false, "least_direct_gap_eV": 3.52, "density_g_per_cm3": 5.99, "volume_Å3_per_atom": 15.11, "magnetic_order": "none", "formation_energy_with_spin_orbit_eV_per_atom": -2.138, "band_gap_with_spin_orbit_eV": 3.1, "least_direct_gap_with_spin_orbit_eV": 3.53, "dimensions_of_bonding": 3, "is_polar": false, "nearest_neighbours_Å": {"Te–O": 1.9, "Ta–O": 1.95, "Rb–O": 3.16}, "neighbours": {"Rb": "18 O (6 at 3.16 to 3.18 and 12 at 3.67 to 3.70 Å)", "Ta": "6 O (2 at 1.95 and 4 at 1.98 Å) [TaO₆ octahedron]", "Te": "6 O (4 at 1.90 and 2 at 1.95 Å) [TeO₆ octahedron, angles 87 to 93°]", "O1": "2 Te at 1.95 Å (136° apart) and 1 Rb at 3.16 Å", "O2": "2 Ta at 1.95 Å (140° apart) and 3 Rb (1 at 3.16 and 2 at 3.67 Å)", "O3": "1 Te at 1.90 Å, 1 Ta at 1.98 Å (Te–O–Ta 139°) and 3 Rb (1 at 3.18, 1 at 3.68 and 1 at 3.69 Å)"}, "shortest_distances_of_other_pairs_Å": {"Ta–Ta": 3.66}, "lowest_mixture_of_other_formulas": [{"formula": "Rb2TaTe3O12", "space_group": "R-3m", "share_of_atoms": 0.667, "formation_energy_eV_per_atom": -1.691, "structure_is_from": "Alexandria"}, {"formula": "Rb3Ta5O14", "space_group": "Pnma", "share_of_atoms": 0.244, "formation_energy_eV_per_atom": -2.962, "structure_is_from": "the Materials Project"}, {"formula": "RbTa5O13", "space_group": "Pbcm", "share_of_atoms": 0.07, "formation_energy_eV_per_atom": -3.065, "structure_is_by_analogy": true}, {"formula": "O2", "space_group": "C2/m", "share_of_atoms": 0.018, "formation_energy_eV_per_atom": -0.028, "structure_is_from": "the Materials Project"}], "energy_above_that_mixture_meV_per_atom": -80}, "notes_on_the_results": {"notes": ["Through its 6 O, Ta shares corners with 2 Ta (Ta–O–Ta 140°) and 4 Te. Through its 6 O, Te shares corners with 4 Ta and 2 Te (Te–O–Te 136°). That count leaves out Rb.", "Learned potentials relaxed some other structures of this formula and put them higher, and DFT didn't calculate them. The nearest is in space group P-31c, and is estimated to lie about 85 meV per atom higher.", "The relaxed crystal is itself among the listed phases, one built by analogy with a form of RbTaWO₆.", "No moments survive from a start with parallel spins.", "The band gap is indirect, from a point near k = (0, 0.59, 0) to Γ. The least direct gap lies at a point near k = (0, 0.38, 0). Here k is in the reciprocal axes of the conventional cell."]}, "run_times": {"relaxation_and_ground_state": ["The learned potential PET-MAD, first guess at the structure, which DFT may not use (18 atoms): 13 s on 4 vCPUs (Intel Xeon).", "r²SCAN single point, 3 runs (18 atoms): from 12 s (3×3×3 k-mesh) to 24 s (5×5×5 k-mesh) on 4 vCPUs (Intel Xeon), summing to 56 s.", "r²SCAN relaxation (18 atoms, 48 k-points, 7 steps): 12 s on 16 vCPUs (Intel Xeon).", "r²SCAN single point with band energies, 2 runs (18 atoms, 48 k-points): 7 s (bands at 42 k-points) and 12 s (bands at 55 k-points) on 16 vCPUs (Intel Xeon).", "r²SCAN single point with band energies, 3 runs (18 atoms, 48 k-points): from 21 s (bands at 7 k-points) to 26 s (bands at 14 k-points) on 4 vCPUs (Intel Xeon), summing to 69 s.", "r²SCAN+SOC single point with band energies (18 atoms, 3×3×3 k-mesh, bands at 12 k-points): 13 s on 16 vCPUs (Intel Xeon).", "Together these used 21 vCPU-minutes."]}}